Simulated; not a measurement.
{"formula": "MnNbVSe4", "space_group": "Cm", "property": "electric field gradients and quadrupole couplings", "method": {"name": "r²SCAN", "program": "dft", "known_error": "In our tests on 74 crystals, none a known magnet or with a U, 83 quadrupole couplings lay typically 10% from the measured ones, but small ones can be far off, and in four salts with nearly degenerate d orbitals Fe's Mössbauer splittings were mostly 1.6 to 3 times too large."}, "notes": ["The gradients are for atoms at rest. Vzz is the tensor's principal value of largest size. A coupling is the size of eQVzz/h, for the isotope's tabulated quadrupole moment Q (Stone, IAEA, INDC(NDS)-0833, 2021). A site's number counts its element's sites in the structure's order.", "The gradients are those of the magnetic state, whose order, uneven filling of the orbitals or slight distortion can give a site a gradient or an asymmetry that the structure's symmetry forbids. Where it makes a site's atoms differ, the largest is given. An NQR line leaves out the hyperfine field of that order, which would split it.", "The remaining notes are on the crystal's structure and ground state.", "r²SCAN can give a metal moments that are too large, or that the real one lacks, and can choose the wrong order."], "caution": "Some of these results are doubtful; see the notes after them.", "values": {"sites": {"Mn": {"Vzz_1e21_V_per_m2": -2.24, "asymmetry": 0.17, "isotope": "55Mn", "quadrupole_coupling_size_MHz": 17.8, "highest_NQR_line_MHz": 5.32}, "Nb": {"Vzz_1e21_V_per_m2": 5.74, "asymmetry": 0.94, "Vzz_axis": "at 51° to its shortest bond (to Se)", "isotope": "93Nb", "quadrupole_coupling_size_MHz": 44.4, "highest_NQR_line_MHz": 6.84}, "V": {"Vzz_1e21_V_per_m2": 2.29, "asymmetry": 0.72, "isotope": "51V", "quadrupole_coupling_size_MHz": 2.88, "highest_NQR_line_MHz": 0.583}, "Se1": {"Vzz_1e21_V_per_m2": 5.84, "asymmetry": 0.67}, "Se2": {"Vzz_1e21_V_per_m2": -3.85, "asymmetry": 0.93}, "Se3": {"Vzz_1e21_V_per_m2": 3.45, "asymmetry": 0.35}, "Se4": {"Vzz_1e21_V_per_m2": 6.4, "asymmetry": 0.23}}}, "structure": {"cell": {"a": 13.797, "b": 3.603, "c": 6.369, "beta": 115.56}, "sites": [["Mn", "2a", 0, 0, 0], ["Nb", "2a", 0.2528, 0, 0.2898], ["V", "2a", 0.7463, 0, 0.698], ["Se", "2a", 0.115, 0, 0.4513], ["Se", "2a", 0.3617, 0, 0.0097], ["Se", "2a", 0.6379, 0, 0.9614], ["Se", "2a", 0.8871, 0, 0.5385]], "relaxed_in": "r²SCAN", "starting_structure": "a calculated one from the Open Quantum Materials Database"}, "ground_state": {"method": "r²SCAN", "program": "dft", "energy_above_hull_meV_per_atom": 73, "magnetic_order": "antiferromagnetic"}, "notes_on_the_results": {"notes": ["By Löwdin's projections, Nb's d orbitals hold 4.09 electrons, and dxy + dx²−y² − (dxz + dyz)/2 − dz² is +0.26, with z along the axis of Vzz. These counts move charge from anions to cations, so they compare only between sites with like neighbours, and to about 0.03 electron. A positive imbalance makes Vzz more positive, but uneven p orbitals, which aren't counted, often outweigh it.", "At Mn, V, Se1, Se2, Se3 and Se4, a coarser mesh of k-points may change the gradient by up to a quarter, or by 0.04 × 10²¹ V/m² where it is small.", "Where the asymmetry is near 1, Vzz's sign and axis say little.", "The remaining notes are on the crystal's structure and ground state.", "In its magnetic order, a distortion strains the crystal by up to 0.3% and shifts atoms by up to 0.02 Å, which is averaged out in the structure that is given.", "The ground state's bands, in r²SCAN, touch or overlap only slightly, and that functional can close a real gap."]}, "run_times": {"this_property": ["r²SCAN single point with electric field gradients, 2 runs (14 atoms, spin-polarised): 3.2 min (7×7×7 k-mesh) and 5.5 min (9×9×9 k-mesh) on 16 vCPUs (AMD EPYC).", "r²SCAN single point (14 atoms, 384 k-points, spin-polarised): 3.7 min on 16 vCPUs (AMD EPYC).", "Together these used 3.3 vCPU-hours."]}}